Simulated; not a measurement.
{"material": "amorphous SiO₂/largely crystalline HfO₂ with an oxide layer of 75% Mo and 25% Te", "family": "dipole layers between amorphous silica and largely crystalline hafnia", "design": {"dopant": "Te", "codopant": "Mo", "share": 75}, "added_cations_1e14_per_cm2": {"Mo": 5.44, "Te": 1.81}, "method": "Learned potentials made this structure. NEP89 quenched the two films, and PET-MAD relaxed them, and then, with every mass set to 25 u, melted the middle of the stack at 5000 K, held it at 3200 K for 4.5 ps, cooled it to 1400 K in 9 ps and then to 100 K, and relaxed it. r²SCAN at 500 eV (PAW, Γ point, dipole correction) then relaxed it for up to 12 steps, towards 0.12 eV/Å. Atoms tagged 0 stayed where the potentials put them, and those tagged 2 moved as one body. The undoped stacks' and crystalline oxides' values were calculated beforehand in the DFT code, with the same PAW files. A threshold shift is the vacuum step of a blank, which is the same stack with a layer of HfO₂, less this stack's.", "check_against_measurements": "This method missed its check: for six elements, differences between mean shifts were 0.32 V off, where 0.25 was allowed and predicting no change gives 0.44. That supports a large change's direction, and not its size. The other quantities are unchecked. No measured shift was compared for Mo. No measured shift was compared for Te.", "limits": "There is no silicon channel, gate metal or fixed charge, and the layer was put at the interface by hand. The potentials have no explicit long-range electrostatics. PET-MAD's energies favour large dipoles more than r²SCAN's do, so it probably exaggerates differences between layers. The slab's free faces can set its gap. The melt's height is fixed by an assumed volume for each oxide, which the added thickness mostly repeats.", "note": "This is one small glass. Its step scatters from glass to glass by 0.6 to 1.2 V, depending on the layer, so only the mean of many is a prediction. A state's shares are as the DFT code divides it among the atoms, and another division would give other shares.", "zero_of_the_shifts": "The blank only adds HfO₂ to HfO₂, which should shift nothing, yet its vacuum step lies 0.26 ± 0.05 V from that of the stack with no layer, for an unknown cause. So the zero of these shifts is unsure by about that much, and those from the blank were mostly more negative than the measured ones.", "threshold_shift_of_all_cells_V": {"mean": -0.479, "standard_error": 0.072, "cells": 123, "mean_from_the_stack_with_no_layer": -0.195}, "r2SCAN": {"vacuum_step_hafnia_less_silica_eV": -1.745, "slab_gap_eV": 2.257, "highest_filled_state_shares": {"Si": 0.01, "O": 0.97, "Hf": 0.0, "Mo": 0.02, "Te": 0.0}, "lowest_empty_state_shares": {"Si": 0.0, "O": 0.39, "Hf": 0.02, "Mo": 0.57, "Te": 0.0}, "threshold_shift_V": 0.14, "largest_force_left_eV_per_angstrom": 0.098, "dopants": {"Mo": {"effective_coordination_number": 4.26, "oxygen_bond_angstrom": 1.808, "share_of_its_oxygens_on_Si": 0.23, "share_of_its_oxygens_on_Hf": 0.42}, "Te": {"effective_coordination_number": 3.74, "oxygen_bond_angstrom": 1.969, "share_of_its_oxygens_on_Si": 0.0, "share_of_its_oxygens_on_Hf": 0.88}}, "Si_O_Si_bridges": 45, "oxygens_on_one_Si": 6, "O_O_bonds": 0}, "structure_from_the_learned_potentials": {"cell_angstrom": [10.5, 10.5, 31.0], "elements": "Si Si O O Si O O Si O Si Si Si O O O O Si Si O O O O Si O O O O O Si O Si O O O O O Si O Si O Si O O O O O O O O O Si O Si Si Si Si O Si O O O O O Si Si O O O O O O Si O Hf O Hf O O O O O O O O O Hf O Hf Hf O O O O O O Hf Hf O Hf Hf O O O O O O Hf Hf O Hf Hf Hf O O Hf O Hf O O Hf O Hf O O Hf Hf O Hf O O O O O O Hf O O O O Hf O Hf O O O Mo O Te O O O Mo O O O O O Mo O O O O O Mo O Mo O O Te O O O O Mo", "tags": "011000010001101000101101010110100101011010111000000101110001111011010101222121111121211212211212111121122221112122212222222212112221112211221111111111111111111111111111111111", "positions_angstrom": [[4.136, 7.156, 6.448], [7.474, 10.112, 11.968], [7.694, 3.345, 11.329], [8.192, 3.64, 8.767], [0.783, 10.255, 6.1], [3.46, 0.611, 9.132], [5.888, 6.121, 8.667], [5.654, 6.216, 11.387], [10.328, 5.417, 8.045], [1.398, 2.364, 6.594], [1.23, 7.497, 6.019], [5.678, 6.386, 14.515], [5.333, 4.932, 17.661], [1.045, 3.868, 6.17], [2.866, 2.972, 10.37], [9.166, 0.664, 8.965], [3.33, 0.616, 7.525], [4.938, 7.411, 9.064], [7.024, 9.401, 13.376], [4.761, 0.127, 6.986], [4.465, 2.255, 17.052], [7.096, 5.629, 14.752], [5.347, 4.935, 7.645], [3.636, 0.877, 11.678], [4.253, 4.158, 8.554], [2.99, 3.698, 14.868], [7.31, 9.97, 7.201], [1.14, 6.449, 10.144], [8.622, 7.488, 10.865], [4.71, 5.647, 6.329], [8.841, 3.68, 10.251], [0.608, 2.029, 7.975], [0.932, 1.259, 5.465], [1.197, 0.788, 10.281], [3.703, 7.352, 8.007], [5.037, 4.746, 11.013], [5.804, 9.42, 7.27], [5.321, 2.304, 10.223], [7.468, 4.111, 15.146], [8.168, 1.87, 6.82], [0.014, 1.468, 9.387], [9.794, 10.191, 6.697], [8.256, 0.984, 12.359], [6.108, 10.467, 11.173], [0.208, 3.456, 14.666], [0.265, 6.257, 5.576], [1.03, 7.616, 7.649], [5.348, 8.243, 6.202], [2.071, 10.156, 7.119], [5.714, 8.797, 8.773], [7.937, 3.423, 7.193], [10.033, 2.618, 10.37], [8.584, 0.428, 7.444], [2.726, 1.324, 10.393], [4.358, 3.61, 10.069], [0.264, 5.889, 11.431], [6.418, 3.913, 7.016], [10.377, 4.962, 6.483], [2.784, 7.264, 5.592], [4.67, 7.285, 10.633], [9.351, 7.449, 9.382], [7.226, 6.61, 11.051], [8.007, 3.237, 13.9], [0.256, 6.779, 8.814], [5.21, 1.27, 11.48], [9.785, 7.095, 11.961], [2.973, 2.084, 6.895], [8.297, 9.053, 11.12], [0.846, 8.879, 5.249], [9.588, 5.01, 10.717], [8.918, 4.305, 6.238], [7.496, 2.409, 12.627], [3.414, 0.315, 25.687], [10.033, 7.312, 24.223], [5.9, 2.063, 23.923], [8.406, 5.556, 21.644], [5.897, 5.562, 23.93], [4.303, 8.809, 19.968], [6.704, 9.334, 20.832], [4.119, 1.941, 19.944], [9.274, 2.696, 19.796], [6.278, 0.18, 18.27], [0.648, 9.061, 23.931], [6.11, 3.341, 15.638], [0.646, 5.563, 23.936], [0.495, 3.912, 20.313], [6.775, 1.532, 20.825], [2.12, 2.064, 25.315], [2.775, 2.034, 18.241], [8.662, 3.812, 25.692], [8.623, 2.068, 23.728], [6.949, 5.58, 20.135], [9.338, 0.305, 21.987], [3.376, 2.07, 23.731], [2.005, 3.788, 21.817], [10.033, 3.813, 24.22], [5.468, 0.279, 20.05], [6.933, 7.763, 18.691], [2.893, 1.902, 21.58], [8.466, 2.119, 21.563], [5.898, 9.062, 23.928], [3.371, 0.056, 18.375], [8.582, 4.151, 16.33], [3.374, 9.061, 23.734], [3.411, 3.812, 25.69], [8.62, 5.562, 23.735], [2.119, 5.561, 25.32], [3.097, 9.105, 21.683], [9.84, 7.364, 22.081], [8.48, 8.984, 21.641], [2.119, 9.061, 25.318], [5.851, 7.366, 20.52], [8.662, 0.315, 25.682], [8.66, 7.312, 25.693], [7.368, 9.061, 25.316], [7.298, 7.241, 21.946], [10.036, 0.313, 24.215], [6.221, 3.811, 25.741], [3.371, 5.562, 23.733], [7.37, 2.064, 25.312], [3.411, 7.312, 25.688], [4.786, 0.313, 24.217], [6.223, 0.314, 25.741], [0.971, 3.811, 25.747], [3.073, 5.568, 21.614], [7.368, 5.561, 25.318], [4.511, 5.647, 20.189], [6.32, 1.502, 16.841], [0.973, 0.314, 25.741], [0.97, 7.315, 25.751], [6.22, 7.313, 25.744], [1.915, 0.166, 21.63], [4.451, 0.268, 22.026], [4.525, 7.339, 22.123], [4.782, 3.812, 24.216], [8.622, 9.059, 23.733], [9.719, 5.615, 20.156], [7.318, 2.756, 18.111], [0.648, 2.064, 23.928], [4.783, 7.31, 24.217], [9.309, 8.471, 19.813], [0.509, 7.196, 20.335], [7.226, 3.848, 21.827], [1.964, 7.393, 21.761], [4.498, 5.628, 15.316], [8.526, 8.201, 18.022], [7.795, 8.624, 16.304], [3.09, 8.751, 18.021], [1.716, 5.577, 20.035], [0.141, 3.933, 18.175], [4.568, 3.875, 22.01], [6.666, 9.524, 15.174], [2.877, 4.025, 17.568], [1.539, 1.367, 16.808], [5.901, 2.023, 12.758], [9.793, 3.812, 22.071], [9.557, 1.604, 17.008], [1.471, 4.543, 14.354], [9.356, 6.793, 17.664], [5.218, 10.314, 15.762], [1.194, 5.188, 12.524], [5.686, 7.885, 15.056], [1.78, 9.175, 16.579], [0.453, 10.462, 16.444], [10.473, 10.426, 14.843], [9.128, 3.075, 17.77], [5.385, 6.398, 12.946], [1.596, 2.244, 19.852], [5.777, 4.017, 20.432], [1.262, 5.887, 15.37], [1.678, 8.488, 19.24], [7.556, 0.603, 15.455], [9.764, 9.672, 17.584], [4.334, 4.178, 16.514]]}, "structure_after_r2SCAN": {"cell_angstrom": [10.5, 10.5, 31.0], "elements": "Si Si O O Si O O Si O Si Si Si O O O O Si Si O O O O Si O O O O O Si O Si O O O O O Si O Si O Si O O O O O O O O O Si O Si Si Si Si O Si O O O O O Si Si O O O O O O Si O Hf O Hf O O O O O O O O O Hf O Hf Hf O O O O O O Hf Hf O Hf Hf O O O O O O Hf Hf O Hf Hf Hf O O Hf O Hf O O Hf O Hf O O Hf Hf O Hf O O O O O O Hf O O O O Hf O Hf O O O Mo O Te O O O Mo O O O O O Mo O O O O O Mo O Mo O O Te O O O O Mo", "tags": "011000010001101000101101010110100101011010111000000101110001111011010101222121111121211212211212111121122221112122212222222212112221112211221111111111111111111111111111111111", "positions_angstrom": [[4.136, 7.156, 6.448], [7.426, 10.091, 12.064], [7.697, 3.306, 11.348], [8.192, 3.64, 8.767], [0.783, 10.255, 6.1], [3.46, 0.611, 9.132], [5.888, 6.121, 8.667], [5.657, 6.198, 11.394], [10.328, 5.417, 8.045], [1.398, 2.364, 6.594], [1.23, 7.497, 6.019], [5.525, 6.313, 14.553], [5.031, 4.975, 17.658], [1.045, 3.868, 6.17], [2.864, 2.964, 10.369], [9.166, 0.664, 8.965], [3.33, 0.616, 7.525], [4.938, 7.411, 9.064], [6.925, 9.407, 13.472], [4.761, 0.127, 6.986], [4.254, 2.203, 17.195], [6.933, 5.586, 14.92], [5.347, 4.935, 7.645], [3.612, 0.861, 11.673], [4.253, 4.158, 8.554], [2.806, 3.6, 14.956], [7.31, 9.97, 7.201], [1.128, 6.42, 10.148], [8.619, 7.493, 10.889], [4.71, 5.647, 6.329], [8.83, 3.66, 10.258], [0.608, 2.029, 7.975], [0.932, 1.259, 5.465], [1.191, 0.776, 10.268], [3.703, 7.352, 8.007], [5.047, 4.726, 11.007], [5.804, 9.42, 7.27], [5.311, 2.28, 10.21], [7.28, 4.047, 15.24], [8.168, 1.87, 6.82], [0.012, 1.466, 9.382], [9.794, 10.191, 6.697], [8.196, 0.968, 12.464], [6.091, 10.449, 11.217], [0.074, 3.187, 14.45], [0.265, 6.257, 5.576], [1.03, 7.616, 7.649], [5.348, 8.243, 6.202], [2.071, 10.156, 7.119], [5.714, 8.797, 8.773], [7.937, 3.423, 7.193], [10.036, 2.614, 10.371], [8.584, 0.428, 7.444], [2.713, 1.315, 10.387], [4.36, 3.598, 10.063], [0.24, 5.87, 11.43], [6.418, 3.913, 7.016], [10.377, 4.962, 6.483], [2.784, 7.264, 5.592], [4.676, 7.269, 10.637], [9.358, 7.466, 9.405], [7.224, 6.609, 11.06], [7.832, 3.247, 13.957], [0.256, 6.779, 8.814], [5.182, 1.254, 11.474], [9.782, 7.081, 11.974], [2.973, 2.084, 6.895], [8.279, 9.043, 11.225], [0.846, 8.879, 5.249], [9.554, 5.003, 10.722], [8.918, 4.305, 6.238], [7.432, 2.405, 12.657], [3.04, 0.271, 25.868], [9.659, 7.268, 24.405], [5.526, 2.019, 24.104], [8.071, 5.507, 21.828], [5.523, 5.518, 24.112], [3.984, 8.769, 20.15], [6.357, 9.291, 21.038], [3.833, 1.901, 20.103], [8.996, 2.64, 19.97], [6.023, 0.154, 18.437], [0.274, 9.017, 24.112], [5.928, 3.263, 15.744], [0.272, 5.519, 24.118], [0.19, 3.875, 20.493], [6.474, 1.478, 20.975], [1.746, 2.019, 25.496], [2.536, 2.033, 18.366], [8.288, 3.767, 25.873], [8.249, 2.024, 23.909], [6.626, 5.542, 20.323], [8.998, 0.26, 22.18], [3.002, 2.026, 23.912], [1.668, 3.76, 22.006], [9.659, 3.769, 24.402], [5.158, 0.239, 20.205], [6.576, 7.753, 18.886], [2.589, 1.88, 21.738], [8.15, 2.07, 21.73], [5.524, 9.018, 24.109], [3.134, 0.015, 18.551], [8.425, 4.015, 16.399], [3.0, 9.017, 23.916], [3.037, 3.768, 25.871], [8.246, 5.518, 23.916], [1.745, 5.517, 25.501], [2.718, 9.075, 21.85], [9.486, 7.317, 22.274], [8.137, 8.946, 21.816], [1.745, 9.017, 25.5], [5.532, 7.323, 20.718], [8.288, 0.271, 25.863], [8.286, 7.268, 25.875], [6.994, 9.017, 25.497], [6.961, 7.198, 22.138], [9.662, 0.269, 24.396], [5.847, 3.767, 25.922], [2.997, 5.518, 23.915], [6.996, 2.019, 25.493], [3.037, 7.268, 25.87], [4.412, 0.269, 24.398], [5.849, 0.27, 25.922], [0.597, 3.767, 25.928], [2.735, 5.547, 21.795], [6.994, 5.517, 25.5], [4.196, 5.602, 20.376], [6.105, 1.435, 16.983], [0.599, 0.27, 25.923], [0.596, 7.27, 25.932], [5.846, 7.269, 25.925], [1.575, 0.169, 21.826], [4.104, 0.22, 22.185], [4.163, 7.299, 22.296], [4.408, 3.768, 24.397], [8.248, 9.015, 23.914], [9.4, 5.57, 20.354], [7.068, 2.745, 18.24], [0.274, 2.02, 24.109], [4.409, 7.266, 24.399], [8.97, 8.408, 20.009], [0.16, 7.168, 20.549], [6.88, 3.796, 21.995], [1.601, 7.346, 22.001], [4.319, 5.514, 15.262], [8.162, 8.146, 18.168], [7.468, 8.522, 16.463], [2.788, 8.708, 18.309], [1.397, 5.568, 20.216], [-0.142, 3.92, 18.367], [4.229, 3.815, 22.167], [6.422, 9.475, 15.246], [2.639, 3.96, 17.612], [1.283, 1.275, 17.003], [5.835, 2.03, 12.752], [9.448, 3.769, 22.254], [9.321, 1.532, 17.226], [1.274, 4.377, 14.333], [9.012, 6.735, 17.862], [4.994, 10.311, 15.803], [1.14, 5.148, 12.542], [5.472, 7.839, 15.055], [1.412, 9.072, 16.926], [0.135, 10.396, 16.702], [10.214, 10.278, 15.092], [8.875, 3.036, 17.927], [5.391, 6.337, 12.961], [1.35, 2.255, 19.985], [5.452, 3.98, 20.598], [0.868, 5.605, 15.426], [1.421, 8.542, 19.608], [7.374, 0.494, 15.656], [9.385, 9.629, 17.818], [4.11, 4.096, 16.539]]}, "run_times": ["melt and quench of 2 cells with the learned potential PET-MAD, 64 runs (174 atoms): 2,649 to 7,517 s each on 4 vCPUs (AMD EPYC, Intel Xeon).", "r²SCAN relaxation, 128 runs (174 atoms): 119 to 996 s each on 16 vCPUs (AMD EPYC, Intel Xeon).", "HSE06 single point, 4 runs (174 atoms): 611 to 1,104 s each on 16 vCPUs (AMD EPYC, Intel Xeon)."]}